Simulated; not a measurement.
{"formula": "ZrP2O7", "space_group": "Pnnm", "property": "point defect", "of": {"defect": "Cl on O's site", "site": ["O", "8h", 0.198, 0.933, 0.2691]}, "method": {"name": "r²SCAN supercell at one k-point, searched from several starting structures in PBEsol, relaxed in VASP, given its energies by single points in our DFT code, corrected for its size, and set against HSE06's band edges", "program": "VASP 6.6.1 for the supercells' structures, with our DFT code for their energies, our DFT code for the band edges and the permittivity, and pydefect 0.10.1 for the correction", "known_error": "Twenty donors' levels were 0.15 eV from measured ones on average, but the seven deeper than 0.1 eV were 0.4 off and the worst 1.4; formation energies were 0.5 eV off for Schottky and Frenkel pairs, nearly all in halides, and a like calculation of neutral oxygen vacancies was 0.8 eV off. All those tests but the oxygen vacancies' had VASP's energies for the supercells, and not our DFT code's. The cells weren't relaxed again in our DFT code, which would usually change the energies only slightly."}, "notes": ["The remaining notes are on the crystal's structure and ground state.", "A real form can lie above another if it is made at high pressure or temperature. DFT can also misrank two forms, as r²SCAN puts rutile above anatase, and hcp Co above bcc.", "The gap in r²SCAN is typically 20 to 30% too narrow, by our tests."], "caution": "Some of these results are doubtful; see the notes after them.", "values": {"host_band_gap_eV": 6.07, "stable_charges": [1, -1], "transition_levels": [{"charges": "+1/-1", "above_valence_band_eV": 4.03, "below_conduction_band_eV": 2.04}], "formation_energy_with_fermi_level_at_valence_band_top_eV": {"+1": -2.64, "0": 2.1, "-1": 5.41}, "formation_energy_with_fermi_level_in_mid_gap_eV": 0.39, "growth_for_these_energies": {"favours_the_defect": "most", "chemical_potentials_from_elements_at_0_K_eV": {"Cl": -1.2, "O": -3.24}, "in_equilibrium_with": ["Cl₂ gas at 1000 K and 1 bar", "elemental P", "solid ZrCl₄ from the Materials Project"]}}, "structure": {"cell": {"a": 6.797, "b": 8.482, "c": 5.442}, "sites": [["Zr", "2a", 0, 0, 0], ["P", "4g", 0.1889, 0.3932, 0], ["O", "2c", 0, 0.5, 0], ["O", "4g", 0.1189, 0.2242, 0], ["O", "8h", 0.198, 0.933, 0.2691]], "relaxed_in": "r²SCAN", "starting_structure": "a measured one from the Crystallography Open Database"}, "ground_state": {"method": "r²SCAN", "program": "our DFT code", "energy_above_hull_meV_per_atom": 19, "magnetic_order": "none"}, "notes_on_the_results": {"notes": ["The perfect crystal gains by a distortion that a defect or a carrier set off in another calculation, so it is probably unstable at 0 K, and these numbers are for the undistorted form.", "Charges from +1 to −1 were calculated, in a supercell of 80 atoms whose images lie 10.9 Å apart. There, at one mean-value k-point, away from Γ, VASP relaxed 14 defect structures with PBEsol, and then, with r²SCAN, the best at each charge that the defect held. A relaxation stops, often at its first step in the second functional, once it is predicted to gain under 4 meV more in the first or 8 meV in the second, and that gain is counted. One that runs out of steps may have up to 50 meV left. The size correction (after Kumagai and Oba) uses a static permittivity of 7.8 to 8.3 by axis. Of three sites it is on the one that is lowest at a charge of +1, by 0.32 and 1.20 eV in PBEsol. Its other charges were started only there, and on another site its levels may differ.", "Aligned by the mean electrostatic potential, HSE06's valence-band top lies 0.82 eV below r²SCAN's, and its conduction-band bottom 0.35 eV above r²SCAN's, whose gap is 4.90 eV with the supercell's settings. Unless it is said below, a deep level stays put while those edges move, so its depth changes by that edge's shift.", "The formation energies and levels are from single points in our DFT code with r²SCAN, at the same k-point, on the structures that VASP relaxed: the perfect cell's and the defect's at charges of +1, 0 and −1. The elements' energies are our DFT code's too, as the chemical potentials are. The structures, the spins and the orbitals that decide which states count are VASP's. So are r²SCAN's own gap and band edges above.", "The level (+1/−1) takes more than one electron at once (negative U), and there the charge 0 lies 0.71 eV higher.", "At a charge of +1, it has 1 P at 2.05 Å and 1 Zr at 2.84 Å, where O had 1 P at 1.51 Å and 1 Zr at 2.07 Å, and lies 1.0 Å off the site. At a charge of −1, it has 1 Zr at 2.38 Å and 1 O at 2.86 Å, where O had 1 P at 1.51 Å, 1 Zr at 2.07 Å and 1 O at 2.50 Å (of which 1 P is now 3.33 Å away), and lies 0.8 Å off the site, and one P atom has moved 1.8 Å away from the defect's site.", "Cl₂ and O₂ are taken as no richer than at 1000 K and 1 bar, and all else is at 0 K. With the Fermi level less than 2.64 eV above the valence-band top, or less than 0.66 eV below the conduction-band bottom, its energy is below zero, so it would form until it had pushed the Fermi level back. The supercell's shape and volume were held, and the strain around this Cl reaches its images, so the formation energies may be too high or too low.", "Only the nearest neighbours are listed, so longer bonds may be left out. HSE06 often makes so wide a gap too narrow, by a few tenths of an eV or, in the widest, by over 2 eV, so levels may lie further from one edge or both than is given, and one just inside the true gap may be missed. The edges' error also passes into the formation energies of charged states, and of those with a shallow or localised carrier.", "The remaining notes are on the crystal's structure and ground state.", "Its volume ends 6% larger than in the measured structure from which it began, which is beyond the usual error.", "The crystal lies 19 meV per atom above another structure of this formula, one built by analogy with a form of HfP₂O₇, in space group P2_1/c."]}, "run_times": {"this_property": ["Our DFT code, r²SCAN single point (20 atoms, 36 k-points): 9 s on 4 vCPUs (Intel Xeon).", "Our DFT code, HSE06 single point with band energies (20 atoms, 24 k-points, bands at 3 k-points): 65 s on 16 vCPUs (Intel Xeon).", "Our DFT code, r²SCAN single point with band energies (20 atoms, 90 k-points, bands at 4 k-points): 20 s on 4 vCPUs (Intel Xeon).", "Our DFT code, r²SCAN DFPT Γ-point phonons, permittivity and Born charges with their ground state (20 atoms, 36 k-points, further k-points of its own for the field's response): 35 s on 16 vCPUs (AMD EPYC).", "pydefect, finite-size charge corrections, 13 runs: 2 to 3 s each on 4 vCPUs (AMD EPYC), summing to 35 s.", "Our DFT code, r²SCAN single point, 4 runs (80 atoms, 1 k-point): from 57 s (charged cell) to 95 s (spin-polarised) on 4 vCPUs (Intel Xeon), summing to 4.8 min.", "Its runs, timed or not, include those on the perfect crystal, and any on an element, but not those behind its hull of competing phases."]}}